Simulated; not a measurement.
{"formula": "Nb3O5", "space_group": "Cc", "property": "surface energy and band edges", "of": {"face": "(1 1 2)", "terminations": ["5 O, with 6 Nb at 0.87 Å beneath it as cut", "5 O, with 6 Nb at 0.82 Å beneath it as cut"]}, "method": {"name": "r²SCAN on a slab", "program": "dft", "known_error": "Magnets with a gap are untested, and on ten faces of other crystals ionisation energies were on average 0.8 eV too low in r²SCAN and 0.4 eV off in HSE06, and up to 1.7 and 1.1 too low."}, "notes": ["The slab was started in the crystal's magnetic order, and no other was tried at the face.", "The band edges given are the crystal's own.", "The surface stress is rough: in our test on one face of a metal, it went from 0.8 to 1.9 N/m with the mesh and the thickness.", "The cut breaks 15.9 Nb–O (2.00 to 2.24 Å) and 5.3 Nb–Nb (2.63 to 2.79 Å) bonds per nm², for the two new faces together.", "The slab's two sides differ, so its energy and stress are their means, and any pair of numbers is in the order of the terminations.", "The slab's atoms weren't shaken in DFT, so any distortion that orders the orbitals at the face may have been missed. In our tests with a U on six faces whose ions have a choice of orbitals, shaking lowered two surface energies, by 12 and 23%.", "The slab is bare and stoichiometric. A learned potential (PET-OMat) chose its cut and starting positions, from which r²SCAN relaxed it, with its middle held. A reconstruction may have been missed.", "The remaining notes are on the crystal's structure and ground state.", "r²SCAN can choose the wrong magnetic order, or give one to a crystal that really has none."], "caution": "Some of these results are doubtful; see the notes after them.", "structure": {"cell": {"a": 10.638, "b": 5.107, "c": 7.794, "beta": 116.32}, "sites": [["Nb", "4a", 0, 0.0205, 0], ["Nb", "4a", 0.1033, 0.4645, 0.1779], ["Nb", "4a", 0.2176, 0.0091, 0.3718], ["O", "4a", 0.0056, 0.1523, 0.2572], ["O", "4a", 0.1104, 0.3185, 0.9321], ["O", "4a", 0.1991, 0.1718, 0.6224], ["O", "4a", 0.3054, 0.3452, 0.3462], ["O", "4a", 0.4191, 0.1577, 0.0308]], "relaxed_in": "r²SCAN", "starting_structure": "a guess, made by putting other elements into another crystal's structure, and relaxing or resizing it with learned potentials", "slab": {"atoms": 224, "thickness_A": 17.6, "surface_cell": {"a": 11.8, "b": 12.85, "gamma": 95.8}}}, "values": {"mean_surface_energy_J_per_m2": 1.1, "ionisation_energy_eV": [4.24, 4.19], "electron_affinity_eV": [4.05, 3.99], "work_function_eV": [4.17, 4.12], "mean_tensile_surface_stress_averaged_over_directions_N_per_m": 0.3, "outer_atoms_move_out_from_slab_middle_A": [{"O": {"least": -0.3, "greatest": 0.38}}, {"O": {"least": -0.27, "greatest": 0.24}}]}, "ground_state": {"method": "r²SCAN", "program": "dft", "energy_above_hull_meV_per_atom": 116, "magnetic_order": "antiferromagnetic"}, "notes_on_the_results": {"notes": ["Relaxing moves O atoms by up to 1.2 Å, so the values are of a face that has rearranged, and may no longer end as it was cut.", "The slab has next to no gap. That may be because its faces have states of their own or charge passes between them, but also because its d or f electrons have filled other orbitals than in the crystal, so all its values are doubtful.", "HSE06 wasn't run on this slab, and so gives no band edges, but it gives the crystal a gap of 0.74 eV.", "The surface stress isn't converged with thickness: a thinner slab gives 0.0 N/m.", "The remaining notes are on the crystal's structure and ground state.", "Another structure of this formula, one built by analogy in space group P2_1/c, lies 30 meV per atom below the crystal.", "In r²SCAN, a gap as narrow as this crystal's is often half the real one, or less."]}, "run_times": {"this_property": ["The learned potential PET-OMat, first guess at the structure, which DFT may not use (32 atoms): 11 s on 4 vCPUs (AMD EPYC).", "The learned potential PET-OMat, screening and relaxations of candidate slabs, 5 runs: from 15 s (at most 96 atoms) to 5.2 min (at most 200 atoms, 9 faces) on 16 vCPUs, summing to 13 min.", "r²SCAN single point, 15 runs (spin-polarised): from 23 s (32 atoms, 90 k-points) to 23 min (128 atoms, 33 k-points, cell with vacuum) on 16 vCPUs, summing to 1.7 h.", "r²SCAN single point, 5 runs (spin-polarised, cell with vacuum): from 13 min (160 atoms, 25 k-points) to 41 min (224 atoms, 25 k-points) on 32 vCPUs, summing to 2.0 h.", "r²SCAN relaxation in a fixed cell, 6 runs (spin-polarised, cell with vacuum): from 6.6 min (96 atoms, 15 k-points, 9 steps) to 12 min (160 atoms, 4 k-points, 13 steps) on 16 vCPUs (AMD EPYC), summing to 54 min.", "r²SCAN relaxation in a fixed cell, 4 runs (spin-polarised, cell with vacuum): from 11 min (128 atoms, 16 k-points, 7 steps) to 73 min (160 atoms, 12 k-points, 16 steps) on 32 vCPUs (AMD EPYC), summing to 3.0 h.", "r²SCAN single point with band energies (224 atoms, 25 k-points, bands at 14 k-points, spin-polarised, cell with vacuum): 47 min on 32 vCPUs (Intel Xeon).", "r²SCAN single point with band energies, 3 runs (spin-polarised): from 11 s (32 atoms, 24 k-points, bands at 1 k-point) to 14 min (96 atoms, 66 k-points, bands at 22 k-points, cell with vacuum) on 16 vCPUs (AMD EPYC), summing to 15 min.", "HSE06 single point with band energies, 2 runs (32 atoms, 24 k-points, bands at 4 k-points, spin-polarised): 1.8 to 1.9 min each on 16 vCPUs (AMD EPYC).", "PBEsol+U single point, 2 runs (32 atoms, 9 k-points, spin-polarised): 13 to 16 s each on 4 vCPUs (AMD EPYC).", "PBEsol+U search for the lowest filling of the orbitals (32 atoms, 9 k-points, spin-polarised, light settings): 2.5 min on 4 vCPUs (AMD EPYC).", "HSE06 single point with band energies, 2 runs (32 atoms, 24 k-points, spin-polarised): 2.8 min (bands at 5 k-points) and 3.2 min (bands at 8 k-points) on 16 vCPUs (AMD EPYC).", "HSE06 single point (128 atoms, 4 k-points, spin-polarised, cell with vacuum): 12 min on 32 vCPUs (AMD EPYC).", "HSE06 single point (64 atoms, 8 k-points, spin-polarised, cell with vacuum): 11 min on 16 vCPUs (Intel Xeon).", "Together these used 247 vCPU-hours.", "These runs were for 3 cuts of its faces together."]}}